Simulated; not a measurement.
{"formula": "Pt2Ga2Bi", "space_group": "I4/mmm", "property": "electric field gradients and quadrupole couplings", "method": {"name": "r²SCAN", "program": "dft", "known_error": "These runs use's own PAW data, which differ from the ground state's."}, "notes": ["Spin–orbit coupling is left out, which can move the gradients at and beside Pt and Bi. In our tests it moved some heavy elements' by next to nothing, and Bi's in Bi₂Se₃ by over half.", "We haven't compared a gradient at Pt with measurement, so the known error doesn't cover it."], "caution": "Some of these results are doubtful; see the notes after them.", "structure": {"cell": {"a": 3.896, "c": 12.275}, "sites": [["Pt", "4e", 0, 0, 0.3824], ["Ga", "4d", 0, 0.5, 0.25], ["Bi", "2a", 0, 0, 0]], "relaxed_in": "r²SCAN", "starting_structure": "a calculated one from the Alexandria database"}, "values": {"sites": {"Pt": {"Vzz_1e21_V_per_m2": -17.8, "asymmetry": 0.0}, "Ga": {"Vzz_1e21_V_per_m2": -1.08, "asymmetry": 0.0, "isotope": "69Ga", "quadrupole_coupling_size_MHz": 4.45, "highest_NQR_line_MHz": 2.23}, "Bi": {"Vzz_1e21_V_per_m2": 5.23, "asymmetry": 0.0, "Vzz_axis": "along c", "isotope": "209Bi", "quadrupole_coupling_size_MHz": 53.3, "highest_NQR_line_MHz": 8.89}}}, "ground_state": {"method": "r²SCAN", "program": "dft", "energy_above_hull_meV_per_atom": 114, "magnetic_order": "none"}, "notes_on_the_results": {"notes": ["The gradients are for atoms at rest. Vzz is the tensor's principal value of largest size. A coupling is the size of eQVzz/h, for the isotope's tabulated quadrupole moment Q (Stone, IAEA, INDC(NDS)-0833, 2021, and for Bi arXiv:2503.19488).", "At Bi, a coarser mesh of k-points changes the gradient by 7%.", "By Löwdin's projections in the DFT code, Bi's p orbital along the axis of Vzz holds 0.92 electrons, and the two across it 1.04 each on average. These counts move charge from anions to cations, so they compare only between sites with like neighbours, and to about 0.03 electron. In our tests an imbalance of under 0.2 electron followed the gradient poorly.", "The gradient at Pt is what is left of large parts that cancel.", "At Pt and Ga, a coarser mesh of k-points may change the gradient by up to a quarter, or by 0.04 × 10²¹ V/m² where it is small."]}, "run_times": {"this_property": ["r²SCAN single point with electric field gradients (5 atoms, 4,608 k-points): 44 s on 4 vCPUs (Intel Xeon).", "r²SCAN single point with electric field gradients on a coarser k-mesh as a check (5 atoms, 2,048 k-points): 29 s on 4 vCPUs (Intel Xeon).", "r²SCAN single point (5 atoms, 972 k-points): 20 s on 4 vCPUs (Intel Xeon).", "Together these used 6.2 vCPU-minutes."]}}